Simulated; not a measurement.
{"formula": "TlCoCl3", "space_group": "Pbca", "property": "altermagnetism and spin splitting", "method": {"name": "r²SCAN+U (U = 2.3 eV on Co)", "program": "dft", "known_error": "Its classing of a given order agreed with a second analysis for all 137 antiferromagnets in our tests, and r²SCAN overstated the largest splitting by 40% in the one metal that we set against photoemission (Yang et al., arXiv:2405.12575)."}, "notes": ["These values belong to the calculated collinear order, which may well not be the real one, and another order would have others.", "The remaining notes are on the crystal's structure and ground state.", "In our tests on five chlorides and bromides, the gap in r²SCAN with a U was up to 1.5 eV too narrow.", "r²SCAN+U can choose the wrong magnetic order, or give one to a crystal that really has none."], "structure": {"cell": {"a": 6.058, "b": 13.745, "c": 11.994}, "sites": [["Tl", "8c", 0.2437, 0.1272, 0.0823], ["Co", "8c", 0.0647, 0.6227, 0.7497], ["Cl", "8c", 0.1828, 0.0009, 0.8285], ["Cl", "8c", 0.1832, 0.1223, 0.5888], ["Cl", "8c", 0.1835, 0.2452, 0.8279]], "relaxed_in": "r²SCAN+U (U = 2.3 eV on Co)", "starting_structure": "a calculated one from the Materials Project"}, "values": {"is_altermagnet": true, "largest_spin_moment_within_a_sphere_μB": 2.66, "wave_type": "d", "mean_splitting_in_the_top_1_eV_of_filled_states_eV": 0.006, "mean_splitting_in_the_bottom_1_eV_of_empty_states_eV": 0.003, "largest_splitting_in_those_filled_states_eV": 0.075, "is_clearly_below_other_sorts_of_order": false, "best_other_order_less_best_altermagnet_meV_per_magnetic_atom": 0.1}, "ground_state": {"method": "r²SCAN+U", "program": "dft", "energy_above_hull_meV_per_atom": 0, "magnetic_order": "antiferromagnetic"}, "notes_on_the_results": {"notes": ["In the calculated order, spins are opposed in all of the Co–Co pairs at 3.03 Å. The real crystal's pattern can be another.", "It is an altermagnet, of d-wave type. No translation or inversion takes one spin's atoms to the other's, but a twofold screw rotation does. So the two spins' bands are split, with a sign that changes across two surfaces through Γ. Of the orders that were searched, the best that isn't an altermagnet lies within 0.5 meV per Co of it, which is too close to rank. The two oppose about the same shares of the near pairs of spins, so a list of orders by those shares may show them as one. An order that alternates from cell to cell is no altermagnet. For each of the 7 distinct ways to double the cell, the one that is most like this order was also run, with no atom moved from this order's own relaxed structure. The lowest of those, which alternates across the (010) planes, lies within 0.5 meV per Co of it, which is too close to rank. The energy that is given for the best other order counts the lowest of the doubled cells too.", "The splittings leave out spin–orbit coupling, and are between each band and the same band of the other spin at its k-point. A mean splitting is over a mesh of 251 k-points that is skewed to keep off the planes where symmetry allows no splitting. The largest splitting found in the top 1 eV of the filled states is 0.075 eV, between −0.32 and −0.24 eV from the valence top, at a point near k = (0.02, 0.19, 0.38). Bands are paired in order of energy, which understates a splitting where they cross. Here k is in the reciprocal axes of the conventional cell."]}, "run_times": {"this_property": ["r²SCAN+U single point with band energies (40 atoms, 40 k-points, bands at 125 k-points, spin-polarised): 2.5 min on 16 vCPUs (AMD EPYC).", "r²SCAN+U single point, 8 runs (spin-polarised): from 58 s (40 atoms, 48 k-points) to 3.7 min (80 atoms, 24 k-points) on 16 vCPUs (AMD EPYC), summing to 15 min.", "Together these used 4.6 vCPU-hours."]}}